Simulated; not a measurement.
{"series": "Core levels after adsorption of SiH3Cl on the close-packed faces of bare metals", "what_changes": "the metal", "about": "These values are gathered from the members' own records, and the series may have further members that aren't given here. A pair of members is compared in the methods that have both. The methods disagree on it if two put it in opposite orders, each by more than any stated margin, and it's otherwise too close to tell if one is within that margin. Signs are counted likewise. A percentage is null where the mean size is within the margin. Agreement between methods doesn't show that they're right.", "quantities": [{"quantity": "Si 2p3/2 binding energy from the Fermi level, in eV", "methods_and_checks": ["Plane-wave PAW DFT in VASP 6.6.1, as the difference of total energies with and without a core hole, corrected on a surface for the hole's periodic images. Each functional takes the same structure, which r²SCAN+rVV10 in our DFT code relaxed, mostly from a learned potential's proposal. Each element's binding energies are tied to one measured line, so the functionals' agreement on their size shows little, and it's their changes between members that test them. The runs have a frozen core, and on our test molecules r²SCAN's 2p shifts of Al, Si, P and S were on average 6 to 7% larger than all-electron PySCF's, by up to 0.6 eV, and some metals' were off by as large a share or more. A small shift whose initial- and final-state parts nearly cancel can be off by a larger one. A member with unlike atoms of an element gives the sort that its note names. Unless the quantity names an element, that atom can be of another element from one member to the next, as the one that binds comes first. Outside metals each face has its own zero, its vacuum level, so a change of binding energy between faces includes that of their potentials, and spectra wouldn't show it as it stands. Members can differ in their site and coverage, and their own records have the known errors."], "members": [{"member": "bare Cu(111)", "note": "2p3/2 of Si in SiH3Cl, bonded to 3 H and Cl, and to 2 Cu of the surface; its sort is unchecked against measurements", "r²SCAN": 100.8, "RPBE": 100.78, "PBEsol": 100.77}, {"member": "bare Mo(110)", "note": "2p3/2 of Si in SiH3Cl, bonded to 3 H and Cl, and to 3 Mo of the surface; its sort is unchecked against measurements", "r²SCAN": 100.71, "RPBE": 100.7, "PBEsol": 100.71}], "agreement": {"margin": 0.1, "all methods": {"on_each_member's_sign": {"agree": 2, "disagree": 0}, "on_each_pair's_order": {"agree": 0, "disagree": 0, "too_close_to_tell": 1}}, "RPBE against r²SCAN": {"on_each_member's_sign": {"agree": 2, "disagree": 0}, "on_each_pair's_order": {"agree": 0, "disagree": 0, "too_close_to_tell": 1}, "mean_difference": -0.015, "mean_absolute_difference_as_percent_of_the_mean_size": 0.0, "mean_absolute_difference_in_changes_between_members_as_percent_of_their_mean_size": null}, "PBEsol against r²SCAN": {"on_each_member's_sign": {"agree": 2, "disagree": 0}, "on_each_pair's_order": {"agree": 0, "disagree": 0, "too_close_to_tell": 1}, "mean_difference": -0.015, "mean_absolute_difference_as_percent_of_the_mean_size": 0.0, "mean_absolute_difference_in_changes_between_members_as_percent_of_their_mean_size": null}}}, {"quantity": "shift from free SiH3Cl's Si bonded to 3 H and Cl, in eV", "methods_and_checks": ["Plane-wave PAW DFT in VASP 6.6.1, as the difference of total energies with and without a core hole, corrected on a surface for the hole's periodic images. Each functional takes the same structure, which r²SCAN+rVV10 in our DFT code relaxed, mostly from a learned potential's proposal. Each element's binding energies are tied to one measured line, so the functionals' agreement on their size shows little, and it's their changes between members that test them. The runs have a frozen core, and on our test molecules r²SCAN's 2p shifts of Al, Si, P and S were on average 6 to 7% larger than all-electron PySCF's, by up to 0.6 eV, and some metals' were off by as large a share or more. A small shift whose initial- and final-state parts nearly cancel can be off by a larger one. A member with unlike atoms of an element gives the sort that its note names. Unless the quantity names an element, that atom can be of another element from one member to the next, as the one that binds comes first. Outside metals each face has its own zero, its vacuum level, so a change of binding energy between faces includes that of their potentials, and spectra wouldn't show it as it stands. Members can differ in their site and coverage, and their own records have the known errors."], "members": [{"member": "bare Cu(111)", "note": "2p3/2 of Si in SiH3Cl, bonded to 3 H and Cl, and to 2 Cu of the surface; counted from free SiH3Cl's Si bonded to 3 H and Cl; its sort is unchecked against measurements", "r²SCAN": -2.4, "RPBE": -2.58, "PBEsol": -2.3}, {"member": "bare Mo(110)", "note": "2p3/2 of Si in SiH3Cl, bonded to 3 H and Cl, and to 3 Mo of the surface; counted from free SiH3Cl's Si bonded to 3 H and Cl; its sort is unchecked against measurements", "r²SCAN": -2.71, "RPBE": -2.83, "PBEsol": -2.55}], "agreement": {"margin": 0.1, "all methods": {"on_each_member's_sign": {"agree": 2, "disagree": 0}, "on_each_pair's_order": {"agree": 1, "disagree": 0}}, "RPBE against r²SCAN": {"on_each_member's_sign": {"agree": 2, "disagree": 0}, "on_each_pair's_order": {"agree": 1, "disagree": 0}, "mean_difference": -0.15, "mean_absolute_difference_as_percent_of_the_mean_size": 5.9, "mean_absolute_difference_in_changes_between_members_as_percent_of_their_mean_size": 19.4}, "PBEsol against r²SCAN": {"on_each_member's_sign": {"agree": 2, "disagree": 0}, "on_each_pair's_order": {"agree": 1, "disagree": 0}, "mean_difference": 0.13, "mean_absolute_difference_as_percent_of_the_mean_size": 5.1, "mean_absolute_difference_in_changes_between_members_as_percent_of_their_mean_size": 19.4}}}, {"quantity": "Cl 2p3/2 binding energy from the Fermi level, in eV", "methods_and_checks": ["Plane-wave PAW DFT in VASP 6.6.1, as the difference of total energies with and without a core hole, corrected on a surface for the hole's periodic images. Each functional takes the same structure, which r²SCAN+rVV10 in our DFT code relaxed, mostly from a learned potential's proposal. Each element's binding energies are tied to one measured line, so the functionals' agreement on their size shows little, and it's their changes between members that test them. The runs have a frozen core, and on our test molecules r²SCAN's 2p shifts of Al, Si, P and S were on average 6 to 7% larger than all-electron PySCF's, by up to 0.6 eV, and some metals' were off by as large a share or more. A small shift whose initial- and final-state parts nearly cancel can be off by a larger one. A member with unlike atoms of an element gives the sort that its note names. Unless the quantity names an element, that atom can be of another element from one member to the next, as the one that binds comes first. Outside metals each face has its own zero, its vacuum level, so a change of binding energy between faces includes that of their potentials, and spectra wouldn't show it as it stands. Members can differ in their site and coverage, and their own records have the known errors."], "members": [{"member": "bare Cu(111)", "note": "2p3/2 of Cl in SiH3Cl, bonded to Si; its sort is unchecked against measurements", "r²SCAN": 199.14, "RPBE": 199.14, "PBEsol": 199.1}, {"member": "bare Mo(110)", "note": "2p3/2 of Cl in SiH3Cl, bonded to Si; its sort is unchecked against measurements", "r²SCAN": 199.35, "RPBE": 199.36, "PBEsol": 199.31}], "agreement": {"margin": 0.1, "all methods": {"on_each_member's_sign": {"agree": 2, "disagree": 0}, "on_each_pair's_order": {"agree": 1, "disagree": 0}}, "RPBE against r²SCAN": {"on_each_member's_sign": {"agree": 2, "disagree": 0}, "on_each_pair's_order": {"agree": 1, "disagree": 0}, "mean_difference": 0.005, "mean_absolute_difference_as_percent_of_the_mean_size": 0.0, "mean_absolute_difference_in_changes_between_members_as_percent_of_their_mean_size": 4.8}, "PBEsol against r²SCAN": {"on_each_member's_sign": {"agree": 2, "disagree": 0}, "on_each_pair's_order": {"agree": 1, "disagree": 0}, "mean_difference": -0.04, "mean_absolute_difference_as_percent_of_the_mean_size": 0.0, "mean_absolute_difference_in_changes_between_members_as_percent_of_their_mean_size": 0.0}}}, {"quantity": "shift from free SiH3Cl's Cl bonded to Si, in eV", "methods_and_checks": ["Plane-wave PAW DFT in VASP 6.6.1, as the difference of total energies with and without a core hole, corrected on a surface for the hole's periodic images. Each functional takes the same structure, which r²SCAN+rVV10 in our DFT code relaxed, mostly from a learned potential's proposal. Each element's binding energies are tied to one measured line, so the functionals' agreement on their size shows little, and it's their changes between members that test them. The runs have a frozen core, and on our test molecules r²SCAN's 2p shifts of Al, Si, P and S were on average 6 to 7% larger than all-electron PySCF's, by up to 0.6 eV, and some metals' were off by as large a share or more. A small shift whose initial- and final-state parts nearly cancel can be off by a larger one. A member with unlike atoms of an element gives the sort that its note names. Unless the quantity names an element, that atom can be of another element from one member to the next, as the one that binds comes first. Outside metals each face has its own zero, its vacuum level, so a change of binding energy between faces includes that of their potentials, and spectra wouldn't show it as it stands. Members can differ in their site and coverage, and their own records have the known errors."], "members": [{"member": "bare Cu(111)", "note": "2p3/2 of Cl in SiH3Cl, bonded to Si; counted from free SiH3Cl's Cl bonded to Si; its sort is unchecked against measurements", "r²SCAN": -2.27, "RPBE": -2.47, "PBEsol": -2.26}, {"member": "bare Mo(110)", "note": "2p3/2 of Cl in SiH3Cl, bonded to Si; counted from free SiH3Cl's Cl bonded to Si; its sort is unchecked against measurements", "r²SCAN": -2.28, "RPBE": -2.41, "PBEsol": -2.22}], "agreement": {"margin": 0.1, "all methods": {"on_each_member's_sign": {"agree": 2, "disagree": 0}, "on_each_pair's_order": {"agree": 0, "disagree": 0, "too_close_to_tell": 1}}, "RPBE against r²SCAN": {"on_each_member's_sign": {"agree": 2, "disagree": 0}, "on_each_pair's_order": {"agree": 0, "disagree": 0, "too_close_to_tell": 1}, "mean_difference": -0.165, "mean_absolute_difference_as_percent_of_the_mean_size": 7.3, "mean_absolute_difference_in_changes_between_members_as_percent_of_their_mean_size": null}, "PBEsol against r²SCAN": {"on_each_member's_sign": {"agree": 2, "disagree": 0}, "on_each_pair's_order": {"agree": 0, "disagree": 0, "too_close_to_tell": 1}, "mean_difference": 0.035, "mean_absolute_difference_as_percent_of_the_mean_size": 1.5, "mean_absolute_difference_in_changes_between_members_as_percent_of_their_mean_size": null}}}, {"quantity": "shift from the substrate's own line, of a surface atom that the species has changed, in eV", "methods_and_checks": ["Plane-wave PAW DFT in VASP 6.6.1, as the difference of total energies with and without a core hole, corrected on a surface for the hole's periodic images. Each functional takes the same structure, which r²SCAN+rVV10 in our DFT code relaxed, mostly from a learned potential's proposal. Each element's binding energies are tied to one measured line, so the functionals' agreement on their size shows little, and it's their changes between members that test them. The runs have a frozen core, and on our test molecules r²SCAN's 2p shifts of Al, Si, P and S were on average 6 to 7% larger than all-electron PySCF's, by up to 0.6 eV, and some metals' were off by as large a share or more. A small shift whose initial- and final-state parts nearly cancel can be off by a larger one. A member with unlike atoms of an element gives the sort that its note names. Unless the quantity names an element, that atom can be of another element from one member to the next, as the one that binds comes first. Outside metals each face has its own zero, its vacuum level, so a change of binding energy between faces includes that of their potentials, and spectra wouldn't show it as it stands. Members can differ in their site and coverage, and their own records have the known errors."], "members": [{"member": "bare Cu(111)", "note": "2p3/2 of surface Cu bonded to H and 9 Cu, and to Si of the species; its sort is unchecked against measurements", "r²SCAN": 0.62, "RPBE": 0.61, "PBEsol": 0.62}, {"member": "bare Mo(110)", "note": "3d5/2 of surface Mo bonded to H and 10 Mo, and to Si of the species; its sort is unchecked against measurements", "r²SCAN": -0.25, "RPBE": -0.25, "PBEsol": -0.26}], "agreement": {"margin": 0.1, "all methods": {"on_each_member's_sign": {"agree": 2, "disagree": 0}, "on_each_pair's_order": {"agree": 1, "disagree": 0}}, "RPBE against r²SCAN": {"on_each_member's_sign": {"agree": 2, "disagree": 0}, "on_each_pair's_order": {"agree": 1, "disagree": 0}, "mean_difference": -0.005, "mean_absolute_difference_as_percent_of_the_mean_size": 1.1, "mean_absolute_difference_in_changes_between_members_as_percent_of_their_mean_size": 1.1}, "PBEsol against r²SCAN": {"on_each_member's_sign": {"agree": 2, "disagree": 0}, "on_each_pair's_order": {"agree": 1, "disagree": 0}, "mean_difference": -0.005, "mean_absolute_difference_as_percent_of_the_mean_size": 1.1, "mean_absolute_difference_in_changes_between_members_as_percent_of_their_mean_size": 1.1}}}]}